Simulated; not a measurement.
{"series": "Wet etching by water, with 4 further water molecules: Ge(GeH₃)–GeH₃, with H or OH on the centre", "what_changes": "the number of OH groups on the centre", "about": "These values are gathered from the members' own records, and the series may have further members that aren't given here. A pair of members is compared in the methods that have both. The methods disagree on it if two put it in opposite orders, each by more than any stated margin, and it's otherwise too close to tell if one is within that margin. Signs are counted likewise. A percentage is null where the mean size is within the margin. Agreement between methods doesn't show that they're right.", "quantities": [{"quantity": "the free-energy barrier at 25 °C, in kJ/mol, as the largest rise from the separate reactants, their complex or an intermediate", "methods_and_checks": ["Each cluster is a free molecule, whose name gives the bond that breaks after a dash, or as atoms 1 and 2 of its SMILES, and one step's rate isn't a film's etch rate. The functionals' values are def2-TZVPD single points by PySCF 2.15.1, in SMD water unless another continuum is named, on B3LYP-D4's structures, which a learned potential proposed, and with B3LYP-D4's vibrations. Any CCSD(T) is Psi4 1.11's DLPNO, with MP2's correction to the basis limit and ωB97M-V's solvation. The separate reactants are the cluster alone, and the etchant with its waters, each at 1 mol/L but for water, which is pure. Every method's barrier is along the path whose top is the lowest found by ωB97M-V, though it may start from a minimum beside that path, and every method's highest free energy is on that same path, which needn't be the lowest by the other methods. These calculations missed their check against measurements. ωB97M-V's barriers are 13 kJ/mol (17%) off on average for molecules in water, and order 49 of 53 clearly different pairs rightly, but its differences are about as far off as the measured ones are large. Against films' etch rates it's 27 kJ/mol (30%) off for Si, Ge and their compounds, and 44 (54%) too low for metals' oxides. It orders only 24 of 35 clear pairs of films rightly, and wrongly makes nitride faster than silica in dilute HF, and Ge slower than Si in H₂O₂."], "members": [{"member": "GeH₂(GeH₃)–GeH₃", "note": "Direct.", "ωB97M-V": 171.7, "PBE0-D3(BJ)": 165.8, "r²SCAN-D4": 160.5, "LC-ωPBE-D3(BJ)": 181.0, "ωB97M-V in C-PCM": 187.5}, {"member": "Ge(GeH₃)(OH)₂–GeH₃", "note": "Associative.", "ωB97M-V": 134.1, "PBE0-D3(BJ)": 127.1, "r²SCAN-D4": 117.6, "LC-ωPBE-D3(BJ)": 152.1, "ωB97M-V in C-PCM": 144.4}], "agreement": {"margin": 4.0, "all methods": {"on_each_member's_sign": {"agree": 2, "disagree": 0}, "on_each_pair's_order": {"agree": 1, "disagree": 0}}, "PBE0-D3(BJ) against ωB97M-V": {"on_each_member's_sign": {"agree": 2, "disagree": 0}, "on_each_pair's_order": {"agree": 1, "disagree": 0}, "mean_difference": -6.45, "mean_absolute_difference_as_percent_of_the_mean_size": 4.2, "mean_absolute_difference_in_changes_between_members_as_percent_of_their_mean_size": 2.9}, "r²SCAN-D4 against ωB97M-V": {"on_each_member's_sign": {"agree": 2, "disagree": 0}, "on_each_pair's_order": {"agree": 1, "disagree": 0}, "mean_difference": -13.8, "mean_absolute_difference_as_percent_of_the_mean_size": 9.1, "mean_absolute_difference_in_changes_between_members_as_percent_of_their_mean_size": 14.1}, "LC-ωPBE-D3(BJ) against ωB97M-V": {"on_each_member's_sign": {"agree": 2, "disagree": 0}, "on_each_pair's_order": {"agree": 1, "disagree": 0}, "mean_difference": 13.7, "mean_absolute_difference_as_percent_of_the_mean_size": 8.9, "mean_absolute_difference_in_changes_between_members_as_percent_of_their_mean_size": 23.1}, "ωB97M-V in C-PCM against ωB97M-V": {"on_each_member's_sign": {"agree": 2, "disagree": 0}, "on_each_pair's_order": {"agree": 1, "disagree": 0}, "mean_difference": 13.1, "mean_absolute_difference_as_percent_of_the_mean_size": 8.5, "mean_absolute_difference_in_changes_between_members_as_percent_of_their_mean_size": 14.6}}}, {"quantity": "the path's highest free energy above the separate reactants at 25 °C, in kJ/mol", "methods_and_checks": ["Each cluster is a free molecule, whose name gives the bond that breaks after a dash, or as atoms 1 and 2 of its SMILES, and one step's rate isn't a film's etch rate. The functionals' values are def2-TZVPD single points by PySCF 2.15.1, in SMD water unless another continuum is named, on B3LYP-D4's structures, which a learned potential proposed, and with B3LYP-D4's vibrations. Any CCSD(T) is Psi4 1.11's DLPNO, with MP2's correction to the basis limit and ωB97M-V's solvation. The separate reactants are the cluster alone, and the etchant with its waters, each at 1 mol/L but for water, which is pure. Every method's barrier is along the path whose top is the lowest found by ωB97M-V, though it may start from a minimum beside that path, and every method's highest free energy is on that same path, which needn't be the lowest by the other methods. These calculations missed their check against measurements. ωB97M-V's barriers are 13 kJ/mol (17%) off on average for molecules in water, and order 49 of 53 clearly different pairs rightly, but its differences are about as far off as the measured ones are large. Against films' etch rates it's 27 kJ/mol (30%) off for Si, Ge and their compounds, and 44 (54%) too low for metals' oxides. It orders only 24 of 35 clear pairs of films rightly, and wrongly makes nitride faster than silica in dilute HF, and Ge slower than Si in H₂O₂."], "members": [{"member": "GeH₂(GeH₃)–GeH₃", "ωB97M-V": 171.7, "PBE0-D3(BJ)": 165.8, "r²SCAN-D4": 160.5, "LC-ωPBE-D3(BJ)": 181.0, "ωB97M-V in C-PCM": 187.5}, {"member": "Ge(GeH₃)(OH)₂–GeH₃", "ωB97M-V": 134.1, "PBE0-D3(BJ)": 127.1, "r²SCAN-D4": 117.6, "LC-ωPBE-D3(BJ)": 152.1, "ωB97M-V in C-PCM": 144.4}], "agreement": {"margin": 4.0, "all methods": {"on_each_member's_sign": {"agree": 2, "disagree": 0}, "on_each_pair's_order": {"agree": 1, "disagree": 0}}, "PBE0-D3(BJ) against ωB97M-V": {"on_each_member's_sign": {"agree": 2, "disagree": 0}, "on_each_pair's_order": {"agree": 1, "disagree": 0}, "mean_difference": -6.45, "mean_absolute_difference_as_percent_of_the_mean_size": 4.2, "mean_absolute_difference_in_changes_between_members_as_percent_of_their_mean_size": 2.9}, "r²SCAN-D4 against ωB97M-V": {"on_each_member's_sign": {"agree": 2, "disagree": 0}, "on_each_pair's_order": {"agree": 1, "disagree": 0}, "mean_difference": -13.8, "mean_absolute_difference_as_percent_of_the_mean_size": 9.1, "mean_absolute_difference_in_changes_between_members_as_percent_of_their_mean_size": 14.1}, "LC-ωPBE-D3(BJ) against ωB97M-V": {"on_each_member's_sign": {"agree": 2, "disagree": 0}, "on_each_pair's_order": {"agree": 1, "disagree": 0}, "mean_difference": 13.7, "mean_absolute_difference_as_percent_of_the_mean_size": 8.9, "mean_absolute_difference_in_changes_between_members_as_percent_of_their_mean_size": 23.1}, "ωB97M-V in C-PCM against ωB97M-V": {"on_each_member's_sign": {"agree": 2, "disagree": 0}, "on_each_pair's_order": {"agree": 1, "disagree": 0}, "mean_difference": 13.1, "mean_absolute_difference_as_percent_of_the_mean_size": 8.5, "mean_absolute_difference_in_changes_between_members_as_percent_of_their_mean_size": 14.6}}}, {"quantity": "the free energy of the whole reaction with the neutral reagent, between separate molecules with no explicit water at 25 °C, in kJ/mol", "methods_and_checks": ["Each cluster is a free molecule, whose name gives the bond that breaks after a dash, or as atoms 1 and 2 of its SMILES, and one step's rate isn't a film's etch rate. The functionals' values are def2-TZVPD single points by PySCF 2.15.1, in SMD water unless another continuum is named, on B3LYP-D4's structures, which a learned potential proposed, and with B3LYP-D4's vibrations. Any CCSD(T) is Psi4 1.11's DLPNO, with MP2's correction to the basis limit and ωB97M-V's solvation. The separate reactants are the cluster alone, and the etchant with its waters, each at 1 mol/L but for water, which is pure.", "Against eight measured equilibria, ωB97M-V's net reactions are 28 kJ/mol (109%) too favourable for the four in which HF replaces a borate's OH, and 6 (47%) off on average for the rest."], "members": [{"member": "GeH₂(GeH₃)–GeH₃", "ωB97M-V": 8.3, "PBE0-D3(BJ)": 20.3, "r²SCAN-D4": 10.3, "LC-ωPBE-D3(BJ)": 12.8, "CCSD(T)": 15.0, "ωB97M-V in C-PCM": 9.5}, {"member": "Ge(GeH₃)(OH)₂–GeH₃", "ωB97M-V": -26.6, "PBE0-D3(BJ)": -15.2, "r²SCAN-D4": -27.3, "LC-ωPBE-D3(BJ)": -22.6, "CCSD(T)": -22.3, "ωB97M-V in C-PCM": -28.3}], "agreement": {"margin": 4.0, "all methods": {"on_each_member's_sign": {"agree": 2, "disagree": 0}, "on_each_pair's_order": {"agree": 1, "disagree": 0}}, "PBE0-D3(BJ) against ωB97M-V": {"on_each_member's_sign": {"agree": 2, "disagree": 0}, "on_each_pair's_order": {"agree": 1, "disagree": 0}, "mean_difference": 11.7, "mean_absolute_difference_as_percent_of_the_mean_size": 67.0, "mean_absolute_difference_in_changes_between_members_as_percent_of_their_mean_size": 1.7}, "r²SCAN-D4 against ωB97M-V": {"on_each_member's_sign": {"agree": 2, "disagree": 0}, "on_each_pair's_order": {"agree": 1, "disagree": 0}, "mean_difference": 0.65, "mean_absolute_difference_as_percent_of_the_mean_size": 7.7, "mean_absolute_difference_in_changes_between_members_as_percent_of_their_mean_size": 7.7}, "LC-ωPBE-D3(BJ) against ωB97M-V": {"on_each_member's_sign": {"agree": 2, "disagree": 0}, "on_each_pair's_order": {"agree": 1, "disagree": 0}, "mean_difference": 4.25, "mean_absolute_difference_as_percent_of_the_mean_size": 24.4, "mean_absolute_difference_in_changes_between_members_as_percent_of_their_mean_size": 1.4}, "CCSD(T) against ωB97M-V": {"on_each_member's_sign": {"agree": 2, "disagree": 0}, "on_each_pair's_order": {"agree": 1, "disagree": 0}, "mean_difference": 5.5, "mean_absolute_difference_as_percent_of_the_mean_size": 31.5, "mean_absolute_difference_in_changes_between_members_as_percent_of_their_mean_size": 6.9}, "ωB97M-V in C-PCM against ωB97M-V": {"on_each_member's_sign": {"agree": 2, "disagree": 0}, "on_each_pair's_order": {"agree": 1, "disagree": 0}, "mean_difference": -0.25, "mean_absolute_difference_as_percent_of_the_mean_size": 8.3, "mean_absolute_difference_in_changes_between_members_as_percent_of_their_mean_size": 8.3}}}]}